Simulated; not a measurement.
{"formula": "SrGeIrO5", "space_group": "C2/c", "property": "a calculation that gave no result", "of": {"calculation": "magnetocrystalline anisotropy", "settings": {"functional": "r2SCAN", "self-consistent": false}}, "method": {"name": "magnetocrystalline anisotropy, for the crystal as relaxed in r²SCAN", "program": "dft"}, "notes": ["The remaining notes are on the crystal's structure and ground state.", "Without a U, r²SCAN can turn an insulating oxide or halide with moments into a metal.", "r²SCAN can give a metal moments that are too large, or that the real one lacks, and can choose the wrong order."], "caution": "The crystal's structure or ground state is in some doubt; see the notes after the results.", "structure": {"cell": {"a": 6.811, "b": 9.246, "c": 7.172, "beta": 114.92}, "sites": [["Sr", "4e", 0, 0.3399, 0.25], ["Ge", "4e", 0, 0.6929, 0.25], ["Ir", "4a", 0, 0, 0], ["O", "4e", 0, 0.0716, 0.25], ["O", "8f", 0.1052, 0.2057, 0.6065], ["O", "8f", 0.1902, 0.4269, 0.9287]], "relaxed_in": "r²SCAN", "starting_structure": "a calculated one from the Alexandria database"}, "ground_state": {"method": "r²SCAN", "program": "dft", "energy_above_hull_meV_per_atom": 57, "magnetic_order": "ferromagnetic", "kind_of_order_is_decided_in_this_method": false}, "notes_on_the_results": {"notes": ["The anisotropy is not settled, since the spins' response to spin–orbit coupling could not be solved.", "The remaining notes are on the crystal's structure and ground state.", "The magnetic order is undecided, since the lowest states are too close to rank with confidence.", "Spin–orbit coupling takes the ground state's density of states at the Fermi level from 0.29 to 0.14 per eV per atom."]}, "run_times": {"this_calculation": ["r²SCAN single point with force-theorem magnetic anisotropy, stopped by an error (16 atoms, 192 k-points, spin-polarised): 56 s on 16 vCPUs (AMD EPYC)."]}}